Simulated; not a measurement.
{"formula": "Ca3Au4Ge4", "space_group": "Immm", "property": "relaxed structure and formation energy", "method": {"name": "r²SCAN", "program": "our DFT code", "known_error": "On alloys and other crystals with few anions or none in our tests, it missed measured formation enthalpies by 0.05 eV per atom and volumes by 1.5% on average. Its competing phases and elements may have used any of our builds. Put on one zero, their energies agreed within 0.13 meV per atom in nine of ten, but about one magnetic run in fifty ended in another state."}, "notes": ["A learned potential took the relaxation's first steps, and DFT finished it. No distortion of lower symmetry was looked for, except any that an order of spins or orbitals brings, so the crystal may be unstable against one.", "The values with spin–orbit coupling rest on a further run, with no atom moved. All the others leave it out. In our tests on six compounds, our DFT code and VASP differed by 0.01 eV per atom on average in the coupling's effect on the formation energy.", "The hull is built from a list of measured and predicted phases of these elements, in the same method. Most of those were relaxed by a learned potential and then loosely by DFT, which in a few left the potential's cell as it was.", "In our tests the cohesive energies of 22 transition metals missed by 0.4 eV per atom on average, and a compound carries its elements' errors in proportion.", "The states at the Fermi level are averaged over about 0.1 eV.", "A label such as Ca1 counts that element's sites, in the structure's order.", "The formation energy is relative to fcc Ca, fcc Au and diamond Ge.", "Our list of phases has no other structure of this formula, so none was compared."], "values": {"formation_energy_eV_per_atom": -0.606, "energy_above_hull_meV_per_atom": 49, "cohesive_energy_eV_per_atom": 3.83, "band_gap_eV": 0.0, "states_at_fermi_level_per_eV_per_atom": 0.42, "unenhanced_sommerfeld_coefficient_mJ_per_K2_per_mol_of_atoms": 0.98, "density_g_per_cm3": 8.35, "volume_Å3_per_atom": 21.68, "magnetic_order": "none", "formation_energy_with_spin_orbit_eV_per_atom": -0.624, "band_gap_with_spin_orbit_eV": 0.0, "states_at_fermi_level_with_spin_orbit_per_eV_per_atom": 0.41, "dimensions_of_bonding": 3, "is_polar": false, "nearest_neighbours_Å": {"Ge–Ge": 2.43, "Au–Ge": 2.5, "Ca–Au": 3.21, "Ca–Ge": 3.25}, "neighbours": {"Ca1": "4 Au at 3.21 Å and 8 Ge at 3.28 Å", "Ca2": "6 Ge (4 at 3.25 and 2 at 3.34 Å) and 8 Au (2 at 3.30, 4 at 3.35 and 2 at 3.48 Å)", "Au1": "4 Ge (2 at 2.61 and 2 at 2.64 Å), 4 Au at 3.05 Å and 4 Ca (2 at 3.30 and 2 at 3.48 Å)", "Au2": "3 Ge at 2.50 Å and 6 Ca (2 at 3.21 and 4 at 3.35 Å)", "Ge1": "1 Ge at 2.43 Å, 2 Au at 2.50 Å and 6 Ca (4 at 3.28 and 2 at 3.34 Å)", "Ge2": "5 Au (1 at 2.50, 2 at 2.61 and 2 at 2.64 Å) and 4 Ca at 3.25 Å"}, "lowest_mixture_of_other_formulas": [{"formula": "CaAuGe", "space_group": "Pnma", "share_of_atoms": 0.682, "formation_energy_eV_per_atom": -0.788, "structure_is_from": "the Materials Project"}, {"formula": "Ca3Au9Ge2", "space_group": "Pnnm", "share_of_atoms": 0.212, "formation_energy_eV_per_atom": -0.557, "structure_is_from": "the Materials Project"}, {"formula": "Ge", "share_of_atoms": 0.106}], "energy_above_that_mixture_meV_per_atom": 49}, "structure": {"cell": {"a": 4.231, "b": 4.392, "c": 25.665}, "sites": [["Ca", "2a", 0, 0, 0], ["Ca", "4j", 0.5, 0, 0.352], ["Au", "4i", 0, 0, 0.2533], ["Au", "4j", 0.5, 0, 0.0943], ["Ge", "4i", 0, 0, 0.4527], ["Ge", "4j", 0.5, 0, 0.1917]], "relaxed_in": "r²SCAN", "before_relaxation": {"source": "a calculated one from the Open Quantum Materials Database", "space_group": "Immm", "cell": {"a": 4.269, "b": 4.448, "c": 25.844}, "sites": [["Ca", "2a", 0, 0, 0], ["Ca", "4j", 0.5, 0, 0.3512], ["Au", "4i", 0, 0, 0.2522], ["Au", "4j", 0.5, 0, 0.094], ["Ge", "4i", 0, 0, 0.4525], ["Ge", "4j", 0.5, 0, 0.1917]]}}, "notes_on_the_results": {"notes": ["No lower state came from starting with parallel spins."]}, "run_times": {"relaxation_and_ground_state": ["The learned potential PET-MAD, first guess at the structure, which DFT may not use (11 atoms): 9 s on 4 vCPUs (Intel Xeon).", "Our DFT code, r²SCAN single point, 5 runs (11 atoms): from 21 s (144 k-points, light settings) to 58 s (400 k-points) on 4 vCPUs (Intel Xeon), summing to 3.0 min.", "Our DFT code, r²SCAN relaxation, 2 runs (11 atoms): 11 s (200 k-points, 4 steps) and 14 s (400 k-points, 5 steps) on 16 vCPUs.", "Our DFT code, r²SCAN single point with band energies (11 atoms, 200 k-points, bands at 171 k-points): 31 s on 16 vCPUs (Intel Xeon).", "Our DFT code, r²SCAN single point with density of states (11 atoms, 147 k-points, 1,176-point k-mesh for the density of states): 20 s on 16 vCPUs (Intel Xeon).", "Our DFT code, r²SCAN+SOC single point with density of states (11 atoms, 147 k-points, 1,176-point k-mesh for the density of states): 56 s on 16 vCPUs (Intel Xeon).", "Together these used 48 vCPU-minutes."]}}